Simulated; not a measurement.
{"formula": "NbO2", "space_group": "P2_1/c", "property": "surface energy and work function", "of": {"face": "(1 1 -1)", "termination": "O, with O at 0.26 Å and O at 0.56 Å beneath it as cut"}, "method": {"name": "r²SCAN on a slab", "program": "dft"}, "notes": ["Those differ slightly, which adds to the error of any difference between the runs, and can by itself fail a check.", "The cut breaks 14.5 Nb–O (2.02 to 2.16 Å) bonds per nm², for the two new faces together.", "The slab is bare and stoichiometric. A learned potential (PET-OMat) chose its cut and starting positions, from which r²SCAN relaxed it.", "The remaining notes are on the crystal's structure and ground state.", "Without a U, r²SCAN can turn an insulating oxide or halide with moments into a metal.", "r²SCAN can give a metal moments that are too large, or that the real one lacks, and can choose the wrong order."], "caution": "Some of these results are doubtful; see the notes after them.", "structure": {"cell": {"a": 5.025, "b": 4.988, "c": 5.328, "beta": 102.84}, "sites": [["Nb", "4e", 0.2156, 0.0543, 0.2933], ["O", "4e", 0.0677, 0.7477, 0.0201], ["O", "4e", 0.4397, 0.1816, 0.6401]], "relaxed_in": "r²SCAN", "starting_structure": "a calculated one from the Alexandria database", "slab": {"atoms": 48, "thickness_A": 12.6, "surface_cell": {"a": 6.46, "b": 7.08, "gamma": 115.0}}}, "values": {"surface_energy_J_per_m2": null, "work_function_eV": null}, "ground_state": {"method": "r²SCAN", "program": "dft", "energy_above_hull_meV_per_atom": 53, "magnetic_order": "antiferromagnetic"}, "notes_on_the_results": {"notes": ["The slab, or the cell that it's set against, may not have kept the crystal's state of spins and orbitals. So its figures are unreliable, and none is given as a value.", "The remaining notes are on the crystal's structure and ground state.", "The crystal lies 53 meV per atom above another structure of this formula, one from the Materials Project in space group I4_1/a."], "on_the_method": {"known_error": "None applies, since it gives no value."}}, "run_times": {"this_property": ["The learned potential PET-OMat, first guess at the structure, which DFT may not use (12 atoms): 13 s on 4 vCPUs (Intel Xeon).", "The learned potential PET-OMat, screening and relaxations of candidate slabs, 3 runs (at most 96 atoms): from 51 s (1 face) to 6.8 min (15 faces) on 16 vCPUs (AMD EPYC), summing to 9.3 min.", "r²SCAN relaxation in a fixed cell, with its SCF unconverged (48 atoms, 36 k-points, spin-polarised, cell with vacuum, 1 step): 45 min on 16 vCPUs (AMD EPYC).", "r²SCAN relaxation in a fixed cell (48 atoms, 36 k-points, spin-polarised, cell with vacuum, 11 steps): 83 min on 32 vCPUs (AMD EPYC).", "r²SCAN single point, 6 runs (spin-polarised): from 50 s (12 atoms, 1,573 k-points) to 3.8 min (48 atoms, 72 k-points, cell with vacuum) on 16 vCPUs (AMD EPYC), summing to 14 min.", "r²SCAN relaxation in a fixed cell, 3 runs (36 atoms, spin-polarised, cell with vacuum): from 3.9 min (64 k-points, 8 steps) to 4.5 min (56 k-points, 11 steps) on 16 vCPUs (AMD EPYC), summing to 13 min.", "Together these used 66 vCPU-hours.", "These runs were for 3 cuts of its faces together."]}}